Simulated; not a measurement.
{"formula": "C16H14Cu2I2S2", "space_group": "P-1", "property": "band gap under pressure", "method": {"name": "r²SCAN+rVV10, from cells of slightly less and more volume with the shape and atoms relaxed, at 0 K", "program": "dft", "known_error": "In our tests of r²SCAN on nine mostly stiff crystals without moments, the gap's dE/d ln V was on average 1.0 eV from the measured one and its dE/dP 7 meV per GPa, though a soft crystal's error per GPa can be many times that."}, "notes": ["The slopes leave out spin–orbit coupling, which can change them.", "The remaining notes are on the crystal's structure and ground state.", "r²SCAN binds monovalent Cu in halides too weakly against divalent Cu and the metal, by 0.3 to 0.5 eV for each Cu atom in our tests against measurement. So it makes the real CuCl, CuBr and CuI unstable, and halides with less Cu too stable.", "r²SCAN+rVV10 puts Cu's and Ag's filled d levels too high, so such a compound's gap is typically 0.6 to 1.1 eV too narrow, and can close."], "caution": "Some of these results are doubtful; see the notes after them.", "structure": {"cell": {"a": 7.207, "b": 12.158, "c": 12.431, "alpha": 116.9, "beta": 106.69, "gamma": 95.01}, "sites": [["Cu", "2i", 0.0913, 0.4863, 0.0974], ["Cu", "2i", 0.399, 0.3866, 0.9472], ["C", "2i", 0.0094, 0.5152, 0.4615], ["C", "2i", 0.0334, 0.5485, 0.3679], ["C", "2i", 0.0495, 0.1819, 0.1606], ["C", "2i", 0.0913, 0.8996, 0.6173], ["C", "2i", 0.1251, 0.3139, 0.2385], ["C", "2i", 0.1282, 0.8957, 0.5121], ["C", "2i", 0.1664, 0.102, 0.1784], ["C", "2i", 0.2058, 0.997, 0.7426], ["C", "2i", 0.2807, 0.9897, 0.5327], ["C", "2i", 0.3168, 0.3654, 0.3339], ["C", "2i", 0.357, 0.1527, 0.2743], ["C", "2i", 0.3609, 0.0896, 0.7631], ["C", "2i", 0.3984, 0.0863, 0.6575], ["C", "2i", 0.4312, 0.2843, 0.3513], ["C", "2i", 0.4491, 0.1718, 0.028], ["C", "2i", 0.4855, 0.0515, 0.011], ["H", "2i", -0.0289, 0.828, 0.6028], ["H", "2i", 0.0712, 0.3967, 0.651], ["H", "2i", 0.1012, 0.8572, 0.9119], ["H", "2i", 0.0354, 0.8224, 0.4141], ["H", "2i", 0.108, -0.0007, 0.1185], ["H", "2i", 0.1843, 0.6048, 0.3982], ["H", "2i", 0.1747, 0.9983, 0.8229], ["H", "2i", 0.2928, 0.1738, 0.0145], ["H", "2i", 0.3071, -0.0113, 0.4507], ["H", "2i", 0.378, 0.4676, 0.3933], ["H", "2i", 0.4477, 0.0904, 0.2883], ["H", "2i", 0.4185, 0.6757, 0.5763], ["H", "2i", 0.4584, 0.7487, 0.8755], ["H", "2i", 0.5183, 0.1589, 0.6735], ["S", "2i", 0.0301, 0.5909, 0.7942], ["S", "2i", 0.4788, 0.7858, 0.0806], ["I", "2i", -0.0025, 0.7012, 0.1398], ["I", "2i", 0.5052, 0.459, 0.8011]], "relaxed_in": "r²SCAN+rVV10", "starting_structure": "a measured one from the Crystallography Open Database"}, "values": {"gap_slope_with_pressure_meV_per_GPa": 24.5, "gap_slope_with_log_volume_eV": -0.32, "least_direct_gap_slope_with_log_volume_eV": -0.36, "hydrostatic_bulk_modulus_GPa": 13.2}, "ground_state": {"method": "r²SCAN+rVV10", "program": "dft", "energy_above_hull_meV_per_atom": 194, "band_gap_eV": 2.64, "band_gap_with_spin_orbit_eV": 2.57, "magnetic_order": "none"}, "notes_on_the_results": {"notes": ["With 2% less and more volume (steps of 0.02 in ln V), and the shape and atoms relaxed, the pressure changes by +0.28 and −0.25 GPa, which is a bulk modulus of 13.2 GPa. Each 1% of volume changes a by 0.38%, b by 0.29% and c by 0.25%, and the angles too.", "The r²SCAN+rVV10 gap changes by +7 meV when squeezed and by −6 meV when stretched, so dE/d ln V is −0.32 eV and dE/dP is 24.5 meV per GPa.", "The least direct gap changes by +7 meV when squeezed and by −7 meV when stretched, so its dE/d ln V is −0.36 eV and its dE/dP is 27.2 meV per GPa.", "A slope of under 1 eV in the volume is within the method's error, so even its sign is unsure.", "The remaining notes are on the crystal's structure and ground state.", "Its volume ends 5% smaller than in the measured structure from which it began."]}, "run_times": {"this_property": ["r²SCAN+rVV10 relaxation in a fixed cell, 11 runs (72 atoms, 45 k-points): from 43 s (4 steps) to 2.4 min (9 steps) on 16 vCPUs, summing to 16 min.", "r²SCAN+rVV10 single point with band energies, 3 runs (72 atoms, 12 k-points): from 30 s to 41 s (both of those: bands at 66 k-points) on 16 vCPUs (AMD EPYC), summing to 1.8 min.", "Together these used 4.8 vCPU-hours."]}}